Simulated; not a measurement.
{"material": "amorphous Y₂O₃", "defect": "Pd in place of Y", "method": "These results are calculated by density functional theory, in the hybrid HSE06 unless a key names another functional. The film is modelled by 6 periodic cells, with no surface, which were chosen from 12 for a low energy and a wide gap. First the learned potential PET-MAD-S 1.6 quenched them from the melt at about 600 K/ps, with springs to keep hot anions from pairing. r²SCAN then aged each by keeping whichever of over 100 local disturbances lowered it, and r²SCAN+rVV10 relaxed it to zero stress. Plain r²SCAN then relaxed its atoms once more. Each site is a random Y atom of a cell. The film only relaxes about the defect, and isn't melted or annealed with it, so an impurity that was there during growth may be bonded otherwise. Our plane-wave PAW DFT code relaxed each charge at fixed volume and spin, first in r²SCAN (500 eV) from distorted starts and from the neighbouring charges' structures, and then in HSE06 (450 eV) from the best of those, at the k-point (¼, ¼, ¼), with Γ too for the band edges. Spin–orbit coupling and zero-point motion are left out. Charged cells have Kumagai and Oba's correction, and vertical levels that of Gake et al., both in our own code, with the film's dielectric constants from perturbation theory in r²SCAN, at Γ in one to three of its cells.", "known_error": "In our tests, mostly on vacancies, H and main-group guests in oxides and nitrides, a site's thermodynamic level in HSE06 moved by 0.05 eV in VASP at the same structures (root mean square), by 0.2 in a cell four times as large, and by 0.2 with 60% more starts, which moved a mean of six sites by 0.1. Most hardly moved, and a few by 1 eV or more. Those starts moved HSE06's vertical levels by 0.4 eV, and formation energies in both HSE06 and r²SCAN by 0.2, apart from two sites in Si₃N₄. Where we compared them, HSE06's gaps of such cells lay from about 1.5 eV under measured ones (SiO₂ and AlN) to about 1 over (Nb₂O₅), so whether a level near an edge is in a real film's gap isn't settled.", "check_against_measurements": "In HSE06, eleven vertical levels in amorphous oxides were 0.9 eV from measured absorption, photoemission and detrapping energies (root mean square), which misses our bar of 0.6, though an absorption also has the attraction that these leave out. The error in a change was 1.2 eV, against 2.1 for predicting none. HSE06's thermodynamic levels in two silicate glasses failed against redox potentials in melts: under 80% of pairs were in order, and changes were worse than predicting none. A melt compensates each charge and these cells don't, and the errors follow the defect's charge, by about 1 eV for each unit.", "definitions": "A level is the Fermi level at which two relaxed charges are equal in energy, whatever barrier lies between them. A vertical level keeps the atoms of its first charge, and has no attraction between electron and hole. Each method's edges are its own highest filled and lowest empty levels of the same cell with nothing added. They can be tail states, and they and the film's own traps can lie on the miscoordinated atoms that a fast quench leaves. U is the level at which a charge gains an electron less that at which it loses one. It is given only at sites where every carrier is on or beside the defect, and the spin on the Pd changes in both steps with no bond between anions made or broken, so its mean needn't be the difference of the mean levels. A carrier counts as spread if under about half of it lies in a sphere of 15 atoms' volume. So small a cell can't hold a shallow, hydrogen-like state. A state with no unpaired electron is spin-restricted. Each method has its own state of each charge, which is the lowest that it found, except that one with a spread carrier has to be 0.7 eV lower to count, and one with a carrier trapped elsewhere 0.5 eV. Charges that weren't tried can be lower, as the film itself can trap further carriers. A bond is any contact within 0.45 Å of the covalent radii's sum that no third atom bridges at over 80°. Formation energies have the Fermi level at the method's own valence edge, and exchange atoms with fcc Pd and hcp Y. They leave out what the glass itself gained, where undoing the defect shows a gain. If the Pd held all the change, its formal valence would be the charge plus 3. An atom's spin or share is that in its Voronoi cell.", "charges_tried": ["+1", "0", "−1", "−2", "−3"], "site": "1 of 6", "place_angstrom": [0.39, 9.52, 9.13], "bonds_of_the_Y_that_was_there_in_r2scan": "O at 2.19, O at 2.20, O at 2.25, O at 2.26, O at 2.30, O at 2.45 Å", "the_host_cells_atoms_by_number_of_bonds_in_r2scan": {"O": {"3": 5, "4": 50, "5": 8}, "Y": {"5": 7, "6": 25, "7": 10}}, "structure_before_relaxing_made_from_the_r2scan_host": {"lattice_angstrom": [[11.447, -0.63, -0.244], [-0.638, 11.466, -0.022], [-0.244, -0.023, 11.673]], "positions_angstrom": {"O1": [-1.3, 8.05, 9.41], "O2": [4.0, 6.81, 1.07], "O3": [8.8, 2.86, 5.85], "O4": [5.78, 7.63, 10.73], "O5": [1.81, 8.59, 10.9], "O6": [0.43, 0.44, 5.36], "O7": [6.65, 5.48, 5.06], "O8": [5.07, 10.52, 9.45], "O9": [8.83, 3.55, 8.6], "O10": [-0.7, 9.16, 1.56], "O11": [3.19, 5.46, 10.07], "O12": [2.24, 10.98, 5.9], "O13": [8.28, -0.29, 6.14], "O14": [6.26, 0.09, 3.66], "O15": [3.52, 0.38, 0.17], "O16": [0.03, 3.44, 5.48], "O17": [-0.06, -0.43, 8.0], "O18": [3.64, 8.21, 5.31], "O19": [1.57, 3.21, 3.0], "O20": [1.84, 8.87, 2.62], "O21": [0.8, 0.23, 2.47], "O22": [4.72, 2.77, 2.0], "O23": [3.01, 5.08, 6.77], "O24": [7.94, 8.95, 0.89], "O25": [8.37, 0.71, 9.54], "O26": [5.53, 4.9, 7.53], "O27": [2.99, 2.26, 8.83], "O28": [9.39, 0.52, 3.33], "O29": [6.64, 1.1, 11.92], "O30": [5.51, 8.12, 3.34], "O31": [0.7, 2.22, -0.08], "O32": [1.08, 6.11, 1.84], "O33": [-0.35, 8.97, 4.67], "O34": [5.81, 2.56, 5.43], "O35": [0.27, 5.18, 10.81], "O36": [4.89, 10.85, 6.35], "O37": [9.27, 5.97, 3.02], "O38": [9.59, -0.06, 0.45], "O39": [6.35, 5.49, 1.85], "O40": [11.61, 1.63, 8.48], "O41": [9.11, 3.28, -0.02], "O42": [0.09, 5.55, 8.01], "O43": [2.23, 10.83, 8.69], "O44": [5.15, 9.82, 0.6], "O45": [5.81, 1.82, 8.56], "O46": [5.98, 4.23, 10.79], "O47": [6.59, 8.0, 6.32], "O48": [10.36, 3.0, 2.43], "O49": [-0.21, 10.53, -0.76], "O50": [1.36, 8.22, 7.58], "O51": [3.91, 5.42, 4.12], "O52": [2.92, 2.34, 5.83], "O53": [8.22, 9.22, 4.02], "O54": [7.69, 6.01, 8.68], "O55": [8.14, 9.51, 9.65], "O56": [3.49, 0.3, 3.05], "O57": [7.76, 3.11, 3.06], "O58": [9.33, 6.18, -0.13], "O59": [0.42, 6.11, 4.71], "O60": [4.09, 7.62, 8.34], "O61": [9.28, 5.51, 5.91], "O62": [2.62, 3.92, 0.46], "O63": [9.37, 8.07, 6.42], "Y64": [1.16, 10.48, 4.11], "Y65": [1.22, 10.2, 0.86], "Y66": [7.77, 1.39, 4.68], "Y67": [0.34, 4.14, 1.16], "Y68": [1.62, 0.89, 7.28], "Y69": [4.86, 6.48, 6.02], "Y70": [3.28, 9.46, 7.07], "Y71": [6.36, 11.52, 7.91], "Y72": [11.13, 6.74, 6.16], "Y73": [5.57, 5.92, 9.46], "Y74": [9.8, 5.29, 9.64], "Y75": [4.41, 0.82, 4.96], "Y76": [7.59, 4.46, 6.9], "Y77": [2.62, 1.95, 1.62], "Y78": [8.35, 4.93, 1.28], "Y79": [1.99, 4.41, 4.89], "Y80": [5.32, 0.27, 1.66], "Y81": [4.69, 4.58, 0.61], "Y82": [-2.12, 10.66, 2.46], "Y83": [8.75, 1.7, 1.48], "Y84": [0.02, 1.93, 3.84], "Y85": [10.55, 3.02, 7.24], "Y86": [8.13, 7.09, 4.72], "Y87": [9.85, 4.14, 4.25], "Y88": [2.1, 6.53, 0.02], "Y89": [10.53, 0.22, 10.05], "Y90": [3.43, 7.42, 3.22], "Y91": [7.4, 2.61, 10.11], "Y92": [9.57, 10.1, 5.76], "Y93": [6.12, 7.79, 1.3], "Y94": [7.08, 10.56, -0.57], "Y95": [2.21, 6.3, 8.28], "Y96": [4.32, 3.16, 7.29], "Y97": [4.16, 0.7, 9.82], "Y98": [1.54, 3.42, 10.1], "Y99": [4.05, 8.82, 10.4], "Y100": [8.08, 8.0, 8.1], "Y101": [6.09, 9.63, 4.83], "Y102": [5.78, 4.07, 3.63], "Y103": [9.33, 8.27, 11.15], "Y104": [-0.12, 7.55, 2.96], "Pd105": [0.39, 9.52, 9.13]}}, "gap_in_hse06_ev": 5.4, "gap_in_r2scan_ev": 4.39, "levels": [{"charges": "+1/0", "above_valence_edge_in_hse06_ev": 1.98, "below_conduction_edge_in_hse06_ev": 3.42, "above_valence_edge_in_r2scan_ev": 1.43}, {"charges": "0/−1", "above_valence_edge_in_hse06_ev": 2.28, "below_conduction_edge_in_hse06_ev": 3.13, "above_valence_edge_in_r2scan_ev": 1.79}, {"charges": "−1/−2", "above_valence_edge_in_hse06_ev": 3.49, "below_conduction_edge_in_hse06_ev": 1.92, "above_valence_edge_in_r2scan_ev": 2.85}, {"charges": "−2/−3", "above_valence_edge_in_hse06_ev": 3.46, "below_conduction_edge_in_hse06_ev": 1.94, "above_valence_edge_in_r2scan_ev": 2.62}, {"charges": "−1/−3", "above_valence_edge_in_hse06_ev": 3.48, "below_conduction_edge_in_hse06_ev": 1.93, "above_valence_edge_in_r2scan_ev": 2.73}], "vertical_levels": [{"from_charge": "+1", "to_charge": "0", "above_valence_edge_in_hse06_ev": 3.8, "below_conduction_edge_in_hse06_ev": 1.61}, {"from_charge": "0", "to_charge": "+1", "above_valence_edge_in_hse06_ev": 0.39, "below_conduction_edge_in_hse06_ev": 5.01}, {"from_charge": "0", "to_charge": "−1", "above_valence_edge_in_hse06_ev": 3.75, "below_conduction_edge_in_hse06_ev": 1.66}, {"from_charge": "−1", "to_charge": "0", "above_valence_edge_in_hse06_ev": 0.95, "below_conduction_edge_in_hse06_ev": 4.46}, {"from_charge": "−1", "to_charge": "−2", "above_valence_edge_in_hse06_ev": 5.01, "below_conduction_edge_in_hse06_ev": 0.39}, {"from_charge": "−2", "to_charge": "−1", "above_valence_edge_in_hse06_ev": 1.96, "below_conduction_edge_in_hse06_ev": 3.44}, {"from_charge": "−2", "to_charge": "−3", "above_valence_edge_in_hse06_ev": 6.02, "below_conduction_edge_in_hse06_ev": -0.61, "notes_on_hse06": ["Here it lies within the conduction band."]}, {"from_charge": "−3", "to_charge": "−2", "above_valence_edge_in_hse06_ev": 1.91, "below_conduction_edge_in_hse06_ev": 3.49}], "u_by_charge_in_hse06_ev": {"0": 0.3, "−1": 1.21, "−2": -0.02}, "states_in_hse06": [{"charge": "+1", "unpaired_electrons": 0, "carriers": "on or beside the defect", "lowest_of_the_charges_tried_at_fermi_levels": "below 1.98 eV", "formation_energy_in_r2scan_ev": 7.6, "correction_included_in_hse06_ev": 0.06, "bonds_of_the_added_Pd": "O at 1.99, O at 2.01, O at 2.03, O at 2.03, O at 2.08, O at 2.12 Å", "unpaired_electrons_tried_in_either_method": [0, 2, 4], "starts": {"HSE06": 1, "r²SCAN": 11}, "largest_force_ev_per_angstrom": 0.011, "relaxed_positions_of_atoms_that_moved_over_0.15_angstrom": {"O1": [-1.04, 8.17, 9.31], "O5": [1.8, 7.99, 10.31], "O11": [3.37, 5.3, 10.05], "O17": [0.26, -0.65, 8.29], "O27": [3.0, 2.03, 8.84], "O30": [5.38, 8.36, 3.17], "O31": [0.75, 2.08, -0.13], "O32": [0.77, 6.04, 1.64], "O35": [0.31, 4.99, 10.6], "O42": [0.04, 5.65, 7.9], "O43": [2.4, 10.4, 9.07], "O44": [5.08, 9.82, 0.46], "O46": [6.27, 4.35, 10.94], "O48": [10.39, 2.85, 2.46], "O49": [0.08, 10.33, -0.86], "O54": [7.79, 6.14, 8.58], "O55": [8.33, 9.55, 9.64], "O58": [9.39, 6.17, -0.31], "Y65": [1.15, 10.39, 1.04], "Y67": [0.18, 4.01, 1.05], "Y74": [9.95, 5.38, 9.47], "Y77": [2.74, 2.09, 1.7], "Y78": [8.29, 5.0, 1.09], "Y88": [2.1, 6.29, 0.01], "Y89": [10.61, 0.03, 9.9], "Y92": [9.46, 10.06, 5.5], "Y95": [2.16, 6.36, 8.44], "Y97": [4.25, 0.61, 9.92], "Y98": [1.59, 3.23, 10.11], "Y99": [3.99, 8.79, 10.25], "Y100": [8.03, 8.14, 8.01], "Pd105": [0.61, 9.36, 9.21]}}, {"charge": "0", "unpaired_electrons": 1, "carriers": "on or beside the defect", "lowest_of_the_charges_tried_at_fermi_levels": "above 1.98 eV and below 2.28 eV", "formation_energy_in_r2scan_ev": 9.04, "bonds_of_the_added_Pd": "O at 2.02, O at 2.04, O at 2.06, O at 2.13, O at 2.28 Å", "atoms_with_most_spin": [{"atom": "Pd105", "spin": 0.57}, {"atom": "O17", "spin": 0.3, "from_the_added_atom_angstrom": 2.3, "bonds": "Y at 2.27, Pd at 2.28, Y at 2.36, Y at 2.53 Å"}], "unpaired_electrons_tried_in_either_method": [1, 3], "starts": {"HSE06": 1, "r²SCAN": 13}, "largest_force_ev_per_angstrom": 0.007, "relaxed_positions_of_atoms_that_moved_over_0.15_angstrom": {"O1": [-1.19, 8.15, 9.32], "O2": [3.99, 6.69, 1.18], "O5": [1.94, 8.51, 11.09], "O17": [-0.22, -0.4, 8.02], "O18": [3.52, 8.13, 5.39], "O43": [2.06, 10.74, 8.78], "O49": [-0.13, 10.45, -0.96], "O50": [1.26, 8.32, 7.66], "Y65": [1.28, 10.11, 0.75], "Y89": [10.55, 0.16, 9.9]}}, {"charge": "−1", "unpaired_electrons": 0, "carriers": "on or beside the defect", "lowest_of_the_charges_tried_at_fermi_levels": "above 2.28 eV and below 3.48 eV", "formation_energy_in_r2scan_ev": 10.82, "correction_included_in_hse06_ev": 0.11, "bonds_of_the_added_Pd": "O at 2.04, O at 2.05, O at 2.09, O at 2.15 Å", "other_minima": [{"uncorrected_energy_over_this_in_hse06_ev": 0.26, "unpaired_electrons": 2}], "unpaired_electrons_tried_in_either_method": [0, 2], "starts": {"HSE06": 2, "r²SCAN": 14}, "largest_force_ev_per_angstrom": 0.026, "relaxed_positions_of_atoms_that_moved_over_0.15_angstrom": {"O1": [-1.21, 8.08, 9.29], "O2": [4.07, 6.66, 1.2], "O5": [2.08, 8.52, 11.26], "O13": [8.13, -0.26, 6.07], "O17": [-0.51, -0.04, 7.88], "O43": [2.06, 10.72, 8.76], "O49": [-0.11, 10.42, -0.99], "O63": [9.33, 8.18, 6.31], "Y65": [1.29, 10.12, 0.73], "Y68": [1.49, 0.8, 7.29], "Y88": [2.21, 6.44, 0.09], "Y89": [10.5, 0.04, 9.7], "Y92": [9.45, 10.23, 5.67], "Pd105": [0.43, 9.36, 9.1]}}, {"charge": "−2", "unpaired_electrons": 1, "carriers": "on or beside the defect", "formation_energy_in_r2scan_ev": 13.67, "correction_included_in_hse06_ev": 0.43, "bonds_of_the_added_Pd": "O at 2.21, O at 2.26, O at 2.30, O at 2.44 Å", "atoms_with_most_spin": [{"atom": "Pd105", "spin": 0.79}], "unpaired_electrons_tried_in_either_method": [1, 3], "starts": {"HSE06": 1, "r²SCAN": 14}, "largest_force_ev_per_angstrom": 0.024, "relaxed_positions_of_atoms_that_moved_over_0.15_angstrom": {"O1": [-1.39, 7.95, 9.33], "O2": [4.08, 6.67, 1.18], "O5": [2.09, 8.55, 11.26], "O17": [-0.46, -0.05, 7.9], "O46": [5.89, 4.14, 10.68], "O50": [1.4, 8.17, 7.44], "Y65": [1.27, 10.14, 0.73], "Y89": [10.53, 0.03, 9.73], "Y92": [9.47, 10.2, 5.71], "Pd105": [0.45, 9.31, 9.07]}}, {"charge": "−3", "unpaired_electrons": 0, "carriers": "on or beside the defect", "lowest_of_the_charges_tried_at_fermi_levels": "above 3.48 eV", "formation_energy_in_r2scan_ev": 16.29, "correction_included_in_hse06_ev": 0.89, "bonds_of_the_added_Pd": "O at 2.07, O at 2.09, Y at 3.04 Å", "unpaired_electrons_tried_in_either_method": [0, 2], "starts": {"HSE06": 1, "r²SCAN": 14}, "largest_force_ev_per_angstrom": 0.016, "relaxed_positions_of_atoms_that_moved_over_0.15_angstrom": {"O1": [-1.36, 7.94, 9.21], "O5": [2.15, 8.65, 11.24], "O17": [-0.39, -0.17, 7.87], "O18": [3.88, 8.32, 5.25], "O31": [0.88, 2.22, 0.08], "O35": [0.26, 5.04, 10.86], "O38": [9.47, -0.06, 0.57], "O43": [2.37, 10.94, 8.56], "O50": [1.52, 8.06, 7.22], "Y68": [1.58, 0.73, 7.31], "Y89": [10.51, -0.07, 9.62], "Pd105": [0.55, 8.33, 9.96]}}]}